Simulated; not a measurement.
{"formula": "K4Br3Cl", "space_group": "Cmmm", "property": "band gap", "method": {"name": "HSE06, without phonons or spin–orbit coupling, but for the values that name the coupling", "program": "dft"}, "notes": ["The change that spin–orbit coupling makes to the gap is from HSE06 made self-consistent with it."], "values": {"band_gap_eV": 5.75, "gap_type": "direct", "valence_top_at": "Γ", "conduction_bottom_at": "Γ", "least_direct_gap_eV": 5.75, "band_gap_with_spin_orbit_eV": 5.6, "least_direct_gap_with_spin_orbit_eV": 5.6}, "structure": {"cell": {"a": 9.148, "b": 12.932, "c": 4.571}, "sites": [["K", "4g", 0.2418, 0, 0], ["K", "4j", 0, 0.2458, 0.5], ["Br", "2c", 0.5, 0, 0.5], ["Br", "4e", 0.25, 0.25, 0], ["Cl", "2d", 0, 0, 0.5]], "relaxed_in": "r²SCAN+rVV10", "starting_structure": "a calculated one from the Alexandria database"}, "ground_state": {"method": "r²SCAN+rVV10", "program": "dft", "energy_above_hull_meV_per_atom": 4, "band_gap_eV": 5.11, "magnetic_order": "none"}, "notes_on_the_results": {"on_the_method": {"known_error": "In our tests on ten ionic halides to which it gave 4 to 6 eV, HSE06 was 1.1 to 2.6 eV narrower than the measured band gap."}}, "run_times": {"this_property": ["HSE06 single point (8 atoms, 16 k-points): 7 s on 16 vCPUs (AMD EPYC).", "r²SCAN+SOC single point with band energies (8 atoms, 32 k-points, with a search for the band edges over many further k-points): 8 s on 16 vCPUs (AMD EPYC).", "HSE06+SOC single point (8 atoms, 16 k-points): 23 s on 16 vCPUs (AMD EPYC).", "r²SCAN single point, 2 runs (8 atoms): 7 s (32 k-points) and 11 s (128 k-points) on 4 vCPUs (AMD EPYC).", "r²SCAN single point with band energies, 2 runs (8 atoms, 32 k-points): 7 s (bands at 4 k-points) and 13 s (bands at 63 k-points) on 4 vCPUs (AMD EPYC).", "Together these used 13 vCPU-minutes."]}}